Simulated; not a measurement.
{"formula": "Tl8SnO6", "space_group": "R-3", "property": "Bader charges", "method": {"name": "r²SCAN+rVV10, with Bader's analysis of the density", "program": "our DFT code", "known_error": "In our tests on over 100 crystals, our DFT code's and VASP's mean charges of an element differed by 0.01 e in the median, and by about 0.3 e at most, in perchlorates, where our DFT code's match a calculation with all the electrons."}, "notes": ["Sites are numbered by element in the order of the structure's list, and are given only where an element's atoms differ by 0.05 e or more.", "A Bader charge is not an oxidation state: in a salt it's usually smaller, and in an alloy it also counts how the atoms share the space.", "Our own script averages the atoms' charges, and gives any maximum of the density on a bond between two like atoms of a non-metal or metalloid to those atoms.", "The values leave out spin–orbit coupling."], "caution": "The crystal's structure or ground state is in some doubt; see the notes after the results.", "structure": {"cell": {"a": 6.536, "c": 24.895}, "sites": [["Tl", "6c", 0, 0, 0.3322], ["Tl", "18f", 0.0078, 0.3582, 0.4419], ["Sn", "3a", 0, 0, 0], ["O", "18f", 0.0395, 0.7673, 0.0516]], "relaxed_in": "r²SCAN+rVV10", "starting_structure": "a calculated one from the Open Quantum Materials Database"}, "values": {"mean_charges_e": {"Tl": 0.61, "Sn": 2.47, "O": -1.22}, "charges_of_unlike_sites_e": {"Tl1": 0.69, "Tl2": 0.58}, "mean_basin_volumes_Å3": {"Tl": 27.0, "Sn": 10.3, "O": 13.4}}, "ground_state": {"method": "r²SCAN+rVV10", "program": "our DFT code", "energy_above_hull_meV_per_atom": 56, "magnetic_order": "none"}, "notes_on_the_results": {"notes": ["The remaining notes are on the crystal's structure and ground state.", "At its size, the gap in r²SCAN+rVV10 is typically 20 to 40% too narrow, by our tests, and can be under half the real one."]}, "run_times": {"this_property": ["Our DFT code, r²SCAN+rVV10 single point with Bader charges (15 atoms, 196 k-points): 18 s on 16 vCPUs (Intel Xeon)."]}}